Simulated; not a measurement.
{"defect": "a vacancy of O", "place": "2.0 Å from the electrode's outer plane at interface 1", "stack": "amorphous SiO₂ between TiN(001) electrodes with 1.7 more O per nm²", "series": ["A vacancy of O, in a stack of amorphous SiO₂ between TiN(001) electrodes with 1.7 more O per nm², by its depth", "A vacancy of O at the interface, for amorphous SiO₂ between electrodes, by the electrode"], "model": "The clean cell has 266 atoms and an area of 116 Å², with sides of 10.8 and 10.8 Å. It repeats the electrode and the oxide with no vacuum, so it's a shorted capacitor with two interfaces, whose outer planes of metal are 20.8 Å apart. The electrode is 5 atomic planes of rock-salt TiN(001). It has r²SCAN's lattice. The oxide has 2 O atoms beyond its formula for each interface. The learned potential PET-MAD melted the oxide and cooled it over 19 ps to its bulk's density, with springs that kept the electrode whole, the silica fully bonded and the layers from mixing. r²SCAN took the lowest of 2 such stacks, tried 14 local disturbances on it (none of the last round lowered it by over 0.06 eV), and relaxed its atoms and period. It is one model, and a real interface has many structures. A barrier comes from a straight line through the oxide's inner potentials, extended towards the metal, though in a glass they can bend. ", "method": "Plane-wave PAW DFT, with waves that fade out about a cutoff of 510 eV and end at 561, a shifted 2×2×1 k-mesh and 0.2 eV of Gaussian smearing, extrapolated to none. The meta-GGA r²SCAN relaxed all the atoms. The screened hybrid HSE06, the meta-GGA LAK and the GGA PBEsol are single points on its structures. Each functional's last run had a search for lower electronic states, and a free spin unless a note says otherwise. A hybrid gives the oxide the widest gap of these, and is the least suited to the metal. The learned potential PET-MAD relaxed 14 starts at this site. r²SCAN relaxed 3 of the resulting forms. Before r²SCAN's lowest form was chosen, another learned potential relaxed 64 distortions of the best so far, and r²SCAN relaxed 1 of the new forms that it gave. The lattice is the clean stack's. Every formation energy includes r²SCAN's step to a 4×4×1 mesh, which is −0.01 eV. The oxide's band edges are its bulk's in the same functional, lined up by the potential at its inner atoms. A glass's lie in the tails of its bands. The cell is neutral, so any charge on the defect comes from the electrodes, whose Fermi level sets it. Every value is for this cell's 8.6 × 10¹³ defects per cm², with no correction to a lone defect. Inside the oxide that density favours smaller charges, lowers a positive defect's levels and raises a negative one's. No value has vibrations or temperature.", "known_errors": "Against 10 measured barriers for electrons, in stacks with stoichiometric interfaces, HSE06 was 1.34 eV off on average (42% of their size), mostly too low. That failed our check, as it did no better between like cases than predicting no change. Against 8 measured barriers for electrons, in stacks with oxidised interfaces, HSE06 was 0.80 eV off on average (25% of their size), mostly too low. That failed our check, as it did no better between like cases than predicting no change. A defect's shift of the barrier had the measured sign in 9 of 9 cases in HSE06, as a median over sites, though 7 of those medians were under 0.1 eV. No formation energy or size of a shift was checked. Where this model's barriers differ from a real gate's, a defect inside the oxide can take another charge there, and its energy differs by about its charge times that. In r²SCAN, doubling the cell's area (at one k-point) lowered the formation energies of charged defects inside the oxide by 0.07 to 0.21 eV in HfO₂ (four cases, averaging 3.5% of their mean size) and by 0.4 to 0.5 eV in SiO₂ (three, 23%). It moved two in amorphous Al₂O₃ by −0.1 and +0.7 eV, the second of which had rebuilt the small cell's glass, and two at an interface by up to 0.06 eV. A harder search, from other random starts, agreed within 0.02 eV in 22 of 23 sampled cases, and lowered one O vacancy in a glass by 1.4 eV (23%). Both used only PET-MAD. Further starts from another learned potential lowered 5 of 50 cases by over 0.1 eV, by a median of 0.4 eV (19%) and up to 4.8, and the method says whether this case had those. No search annealed, so a lower form can still be missed, above all in a glass.", "conventions": "A formation energy exchanges atoms with O₂ molecules. Edges and peaks count from the Fermi level, and the near atoms' places from the defect, with z rising through the oxide from interface 1 to 2. The barrier runs from the Fermi level to the oxide's conduction edge. The bands' shift fades towards a far electrode because the two are shorted. The barrier's shift follows that of the bands back to the nearer interface, and a positive one raises the electrode's effective work function. A peak is one in the density of Kohn–Sham states on the oxide's atoms near the defect, between −5 and +2.8 eV, and isn't a charge transition level. An orbital of both spins that lay wholly on those atoms would count as two states. The energy of moving this site's O atom elsewhere is the vacancy's formation energy plus that of the O in its new place, in a separate cell with r²SCAN's structure, so the two don't interact. A negative scavenging energy means that the electrode's interior would take it. An O that is added at the interface often takes another's site and pushes that one along it or into the oxide, so its energy depends on this model's structure.", "the_site_in_the_clean_stack_in_r²SCAN": [{"atom": "O241", "bonds_angstrom": ["Si 1.64", "Si 1.66", "Ti 2.15"], "bader_charge": -1.68}], "formation_energy_eV": {"HSE06": 5.41, "LAK": 5.59, "r²SCAN": 5.59, "PBEsol": 5.18}, "scavenging_energies_eV": {"on an inner site of the electrode's N, which is pushed towards the interface or into it": {"HSE06": 3.84, "LAK": 3.4, "r²SCAN": 3.7, "PBEsol": 3.83}, "in a vacancy of N that the electrode already has": {"HSE06": 1.26, "LAK": 1.07, "r²SCAN": 0.89, "PBEsol": 0.73}}, "moving_its_O_to_the_nearer_interface_eV": {"HSE06": 1.52, "LAK": 1.6, "r²SCAN": 1.63, "PBEsol": 1.46}, "electron_barrier_of_the_clean_interface_eV": {"HSE06": 2.65, "LAK": 2.2, "r²SCAN": 2.47, "PBEsol": 2.19}, "shift_of_that_barrier_eV": {"HSE06": 0.03, "LAK": 0.03, "r²SCAN": 0.02, "PBEsol": 0.02}, "agreement_of_the_functionals": {"formation_energy": "the same sign in all, with a spread of 0.41 eV, or 8% of its mean size", "shift_of_the_barrier": "within 0.02 eV of zero in some, with a spread of 0.01 eV"}, "relaxed_structure": {"r²SCAN": {"bonds_angstrom": {"Si259": {"O142": 1.63, "O236": 1.71, "N112": 1.76, "Si185": 2.57}, "Si185": {"O176": 1.61, "O249": 1.65, "O171": 1.71, "Si259": 2.57, "Ti116": 2.99}, "Ti116": {"N82": 1.98, "N122": 2.04, "N106": 2.08, "N111": 2.13, "N112": 2.25, "Si185": 2.99}}, "distances_across_the_vacancy_angstrom": {"Si259–Ti116": {"now": 2.71, "clean": 2.86}, "Si185–Ti116": {"now": 2.99, "clean": 3.16}, "Si259–Si185": {"now": 2.57, "clean": 3.2}}, "new_bonds_between_host_atoms_angstrom": {"Si185–Si259": 2.57}, "largest_move_of_a_host_atom_angstrom": {"within 5 Å": 0.36, "beyond": 0.09}, "near_atoms_angstrom": {"Si185": [1.15, 0.23, 0.62], "Si259": [-1.22, -0.58, 0.04], "Ti116": [0.11, 0.23, -2.18], "O171": [1.28, 1.89, 0.26], "O176": [2.24, -0.79, 0.02], "O142": [-1.9, -0.04, 1.43], "N112": [-1.99, -0.26, -1.5], "O249": [1.18, 0.14, 2.27], "O236": [-1.35, -2.28, 0.12], "N111": [0.45, -1.86, -2.05], "O202": [0.18, -2.18, 2.11], "Si239": [-2.06, 1.58, 1.64], "N122": [2.1, 0.66, -2.14], "O138": [-0.62, 2.31, 1.93], "N106": [-0.42, 2.24, -2.09], "Si216": [0.32, 3.11, 0.9], "O208": [-2.63, 2.07, 0.21], "N82": [0.02, 0.21, -4.16]}}}, "other_minima_without_the_electronic_search": {"r²SCAN": [{"eV_higher": 0.47}]}, "electrons": {"HSE06": {"oxide_edges_nearest_the_defect_in_the_clean_stack_eV": {"valence": -4.82, "conduction": 2.65}, "those_edges_as_the_layer_of_defects_shifts_them_eV": {"valence": -4.8, "conduction": 2.67}, "peaks_that_it_adds_in_that_gap": [{"eV": -3.47, "state": "filled", "states_on_the_near_atoms": 1.2, "mostly_on": ["Si259", "Si185", "O176", "O142"]}], "bader_electrons_gained_by_the_electrode": 0.05, "bader_charges": {"Si259": 2.33, "Si185": 2.59, "Ti116": 1.84}, "their_changes_from_the_clean_stack": {"Si259": -0.93, "Si185": -0.72, "Ti116": -0.08}, "spin_on_the_near_atoms_muB": 0.0, "shift_of_the_oxide's_bands_eV_by_distance_from_that_interface": {"5 Å": 0.01, "9 Å": 0.02, "12 Å": 0.01, "14 Å": 0.01, "17 Å": 0.0}}, "LAK": {"oxide_edges_nearest_the_defect_in_the_clean_stack_eV": {"valence": -4.02, "conduction": 2.2}, "those_edges_as_the_layer_of_defects_shifts_them_eV": {"valence": -4.01, "conduction": 2.21}, "peaks_that_it_adds_in_that_gap": [{"eV": -3.05, "state": "filled", "states_on_the_near_atoms": 1.2, "mostly_on": ["Si259", "Si185", "O142", "O176"]}], "bader_electrons_gained_by_the_electrode": 0.04, "bader_charges": {"Si259": 2.36, "Si185": 2.61, "Ti116": 1.87}, "their_changes_from_the_clean_stack": {"Si259": -0.96, "Si185": -0.75, "Ti116": -0.07}, "spin_on_the_near_atoms_muB": 0.0, "shift_of_the_oxide's_bands_eV_by_distance_from_that_interface": {"5 Å": 0.01, "9 Å": 0.01, "12 Å": 0.01, "14 Å": 0.01, "17 Å": 0.0}}, "r²SCAN": {"oxide_edges_nearest_the_defect_in_the_clean_stack_eV": {"valence": -3.89, "conduction": 2.47}, "those_edges_as_the_layer_of_defects_shifts_them_eV": {"valence": -3.88, "conduction": 2.48}, "peaks_that_it_adds_in_that_gap": [{"eV": -2.87, "state": "filled", "states_on_the_near_atoms": 1.2, "mostly_on": ["Si259", "Si185", "O176", "O142"]}], "bader_electrons_gained_by_the_electrode": 0.04, "bader_charges": {"Si259": 2.34, "Si185": 2.59, "Ti116": 1.8}, "their_changes_from_the_clean_stack": {"Si259": -0.94, "Si185": -0.74, "Ti116": -0.08}, "spin_on_the_near_atoms_muB": 0.0, "shift_of_the_oxide's_bands_eV_by_distance_from_that_interface": {"5 Å": 0.01, "9 Å": 0.01, "12 Å": 0.01, "14 Å": 0.01, "17 Å": 0.0}}, "PBEsol": {"oxide_edges_nearest_the_defect_in_the_clean_stack_eV": {"valence": -3.44, "conduction": 2.19}, "those_edges_as_the_layer_of_defects_shifts_them_eV": {"valence": -3.44, "conduction": 2.19}, "peaks_that_it_adds_in_that_gap": [{"eV": -2.54, "state": "filled", "states_on_the_near_atoms": 1.2, "mostly_on": ["Si259", "Si185", "O176", "O142"]}], "bader_electrons_gained_by_the_electrode": 0.05, "bader_charges": {"Si259": 2.27, "Si185": 2.51, "Ti116": 1.69}, "their_changes_from_the_clean_stack": {"Si259": -0.9, "Si185": -0.72, "Ti116": -0.08}, "spin_on_the_near_atoms_muB": 0.0, "shift_of_the_oxide's_bands_eV_by_distance_from_that_interface": {"5 Å": 0.0, "9 Å": 0.01, "12 Å": 0.01, "14 Å": 0.0, "17 Å": 0.0}}}, "run_times": ["search of the defect's forms with the learned potential PET-MAD, 5 runs (265 to 267 atoms): 148 to 428 s each on 16 vCPUs (AMD EPYC, Intel Xeon).", "relaxation with r²SCAN, 18 runs (265 to 267 atoms): 79 to 380 s each on 16 vCPUs (AMD EPYC, Intel Xeon).", "single point with r²SCAN, 12 runs (265 to 267 atoms): 351 to 1,419 s each on 16 vCPUs (AMD EPYC, Intel Xeon).", "relaxations with a learned potential, and not DFT, 5 runs (265 to 267 atoms): 9 to 13 s each on one shared H100.", "single point with HSE06, 6 runs (265 to 267 atoms): 189 to 439 s each on one H200.", "single point with LAK, 6 runs (265 to 267 atoms): 733 to 2,024 s each on 16 vCPUs (AMD EPYC, Intel Xeon).", "single point with PBEsol, 6 runs (265 to 267 atoms): 420 to 882 s each on 16 vCPUs (AMD EPYC, Intel Xeon).", "survey of an interstitial's places with the learned potential PET-MAD, 2 runs (267 atoms): 98 to 137 s each on 16 vCPUs (AMD EPYC, Intel Xeon)."]}